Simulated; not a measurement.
{"formula": "ScAlO3", "space_group": "Pnma", "property": "the elastic constants, and the bulk, shear and Young's moduli", "method": {"name": "small strains, starting from the crystal as relaxed in PBE", "program": "our DFT code", "run_in": "PBE", "as_run": ["Our DFT code strained the relaxed crystal, in PBE."], "in_general": "The cell is strained slightly along each independent direction, its atoms are relaxed, and the elastic constants are read from the stresses, in the ground state's own method and magnetic order. The moduli are Hill's means for a dense polycrystal at 0 K. They say how a perfect crystal gives at first, and nothing of when it yields or breaks. Our DFT code, VASP or ABINIT gives the forces and stresses, and our own scripts fit the constants to them. Outside our DFT code they also relax the atoms, and they correct VASP's stress for its cutoff."}, "notes": ["Our DFT code strained the relaxed crystal, in PBE."], "structure": {"cell": {"a": 5.258, "b": 7.302, "c": 4.967}, "sites": [["Sc", "4c", 0.0682, 0.25, 0.4777], ["Al", "4a", 0, 0, 0], ["O", "4c", 0.4536, 0.25, 0.6232], ["O", "8d", 0.1949, 0.563, 0.6921]], "relaxed_in": "PBE", "starting_structure": "a measured one from the Crystallography Open Database"}, "values": {"bulk_modulus_in_GPa": 205, "shear_modulus_in_GPa": 115, "Young's_modulus_in_GPa": 291}, "notes_on_the_results": {"notes": ["Elastic constants in GPa (atoms relaxed under strains of about 1%, x along a and y in the plane of a and b): C₁₁ = 419, C₁₂ = 144, C₁₃ = 125, C₂₂ = 278, C₂₃ = 128, C₃₃ = 376, C₄₄ = 111, C₅₅ = 105, C₆₆ = 147.", "A polycrystal, by Hill's mean: bulk modulus 205 GPa, shear modulus 115 GPa, Young's modulus 291 GPa, Poisson's ratio 0.26."]}, "run_times": {"this_calculation": ["Our DFT code, PBE relaxation in a fixed cell for the elastic constants, 6 runs (20 atoms, 96 k-points, 5 steps): 7 to 16 s each on 16 vCPUs, summing to 68 s.", "Our DFT code, PBE relaxation in a fixed cell for the elastic constants (20 atoms, 96 k-points, 1 step): 6 s on 4 vCPUs (AMD EPYC).", "Together these used 19 vCPU-minutes."]}}